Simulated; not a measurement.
{"formula": "Bi2S3", "space_group": "Pnma", "property": "an insulator's optical gap, which is its quasiparticle gap less the exciton's binding", "method": {"name": "G₀W₀ with the Wannier–Mott model, starting from the crystal as relaxed in r²SCAN+rVV10", "program": "dft", "as_run": ["Optical gap by G₀W₀, with the Wannier–Mott model in place of the Bethe–Salpeter equation, in the DFT code, from r²SCAN's states on its structure from r²SCAN+rVV10. Spin–orbit coupling, phonons and the ions' screening are left out."], "by_quantity": ["optical gap: G₀W₀ and the Wannier–Mott model, for the lowest exciton, which may be dark or indirect; with the binding by the Wannier–Mott model"], "in_general": "The lowest singlet exciton's binding energy is taken off G₀W₀'s gap from r²SCAN, which copper can make 1 eV too low. Spin–orbit coupling, phonons and the ions' screening are left out. The result missed 45 measured optical gaps above 3 eV by 0.4 eV on average, against HSE06's 0.8. It was 0.3 eV too high in d⁰ and f⁰ oxides under 5 eV, probably partly because our basis is incomplete, and averaged 0.3 too low above 5 eV. The DFT code calculates the quasiparticle levels and solves the equation. Our own scripts extrapolate both in k-points and basis, subtract the binding from the gap, and use the Wannier–Mott formula for an exciton that is too wide.", "caveats": ["No parameter was fitted to measurement, but r²SCAN is G₀W₀'s usual start here because it came nearest to measured gaps in tests, which may have included this crystal."]}, "notes": ["Optical gap by G₀W₀, with the Wannier–Mott model in place of the Bethe–Salpeter equation, in the DFT code, from r²SCAN's states on its structure from r²SCAN+rVV10. Spin–orbit coupling, phonons and the ions' screening are left out."], "values": {"optical_gap_by_G₀W₀_and_the_Wannier–Mott_model_in_eV": "1.95 (with the binding by the Wannier–Mott model)", "energy_of_the_lowest_direct_exciton_by_G₀W₀_and_the_Wannier–Mott_model_in_eV": 1.98, "excess_of_the_least_direct_gap_over_the_band_gap_by_G₀W₀_before_the_exciton_in_eV": 0.04, "binding_energy_of_the_exciton_that_the_optical_gap_counts_in_eV": "0.03 (by the Wannier–Mott model)", "band_gap_by_G₀W₀_before_the_exciton_in_eV": 1.98, "is_found_to_have_a_dark_or_weak_lowest_exciton_with_no_bright_line_within_0.4_eV_(counted_as_no_if_its_brightness_isn't_calculated)": false}, "structure": {"cell": {"a": 11.361, "b": 3.987, "c": 11.076}, "sites": [["Bi", "4c", 0.0132, 0.25, 0.1742], ["Bi", "4c", 0.3393, 0.25, 0.9672], ["S", "4c", 0.0491, 0.25, 0.6286], ["S", "4c", 0.2141, 0.25, 0.3067], ["S", "4c", 0.3784, 0.25, 0.5573]], "relaxed_in": "r²SCAN+rVV10", "starting_structure": "a measured one from the Crystallography Open Database"}, "notes_on_the_results": {"notes": ["Band gap by G₀W₀: 1.98 eV, indirect, from a point near k = (0.33, 0, 0) to Γ. At their nearest, the two edges' k-points lie 0.18 Å⁻¹ apart. The least direct gap is 2.01 eV, at a point near k = (0, 0, 0.18). Here k is in the reciprocal axes of the conventional cell.", "The bands' curvature at r²SCAN's least direct gap suggests an exciton with a radius of 19 Å, too wide for the equation's k-meshes, so the equation wasn't tried. The Wannier–Mott model stands in, with r²SCAN's masses and an electronic permittivity of 11.92 by perturbation theory. It gives a binding energy of 0.03 eV. The exciton's brightness isn't calculated.", "Optical gap: 1.95 eV, with a numerical error of about 0.06 eV. The binding energy is taken off the band gap, which lies a little under the least direct one.", "Spin–orbit coupling narrows r²SCAN's gap by 0.49 eV, which isn't included."], "on_the_method": {"caveats": ["The bands' curvature at r²SCAN's least direct gap suggests an exciton with a radius of 19 Å, too wide for the equation's k-meshes, so the equation wasn't tried. The Wannier–Mott model stands in, with r²SCAN's masses and an electronic permittivity of 11.92 by perturbation theory. It gives a binding energy of 0.03 eV."], "uncertainty_of_the_calculation": {"optical gap": "0.06 eV"}}}, "run_times": {"this_calculation": ["G₀W₀@r²SCAN quasiparticle energies with their ground state, 3 runs (20 atoms): from 3.9 min (2 k-points, 1,235 bands, 100 eV screening cutoff) to 39 min (2 k-points, 1,354 bands, 105 eV screening cutoff) on 4 vCPUs, summing to 51 min.", "G₀W₀@r²SCAN quasiparticle energies with their ground state, 2 runs (20 atoms): 13 min (12 k-points, 1,235 bands, 100 eV screening cutoff) and 20 min (2 k-points, 2,543 bands, 165 eV screening cutoff) on 16 vCPUs (Intel Xeon).", "G₀W₀@r²SCAN quasiparticle energies with their ground state (20 atoms, 2 k-points, 4,904 bands, 260 eV screening cutoff): 19 min on 60 vCPUs (Intel Xeon).", "r²SCAN+rVV10 single point with band energies (20 atoms, 20 k-points, bands at 4 k-points): 15 s on 4 vCPUs (AMD EPYC).", "r²SCAN single point, 2 runs (20 atoms): 10 s (20 k-points) and 29 s (90 k-points) on 4 vCPUs (Intel Xeon).", "r²SCAN single point with band energies, 5 runs (20 atoms): from 11 s (20 k-points, bands at 22 k-points) to 23 s (90 k-points, bands at 53 k-points) on 16 vCPUs (Intel Xeon), summing to 77 s.", "r²SCAN single point with band energies, 3 runs (20 atoms, 20 k-points): from 9 s (bands at 2 k-points) to 31 s (bands at 10 k-points) on 4 vCPUs, summing to 68 s.", "r²SCAN DFPT permittivity and Born charges with their ground state (20 atoms, 60 k-points, 504-point k-mesh for the field's response in a reduced basis): 16 min on 16 vCPUs (Intel Xeon).", "r²SCAN+SOC single point with band energies (20 atoms, 20 k-points, with a search for the band edges over many further k-points): 25 min on 16 vCPUs (AMD EPYC).", "Together these used 43 vCPU-hours."]}}